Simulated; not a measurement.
{"formula": "SrMgAl2Sn", "space_group": "Imm2", "property": "electric field gradients and quadrupole couplings", "method": {"name": "r²SCAN", "program": "dft", "known_error": "In our tests on 74 crystals, 83 quadrupole couplings of various elements lay typically 10% from the measured ones, and within 25% four times in five, though small ones can be far off."}, "notes": ["The gradients are for atoms at rest. Vzz is the tensor's principal value of largest size. A coupling is the size of eQVzz/h, for the isotope's tabulated quadrupole moment Q (Stone, IAEA, INDC(NDS)-0833, 2021). A site's number counts its element's sites in the structure's order.", "Spin–orbit coupling is left out, which can move the gradients at and beside Sn. In our tests it moved some heavy elements' by next to nothing, and Bi's in Bi₂Se₃ by over half."], "caution": "Some of these results are doubtful; see the notes after them.", "structure": {"cell": {"a": 4.602, "b": 4.637, "c": 11.762}, "sites": [["Sr", "2a", 0, 0, 0], ["Mg", "2b", 0, 0.5, 0.254], ["Al", "2a", 0, 0, 0.3808], ["Al", "2b", 0, 0.5, 0.7588], ["Sn", "2a", 0, 0, 0.611]], "relaxed_in": "r²SCAN", "starting_structure": "a calculated one from the Alexandria database"}, "values": {"sites": {"Sr": {"Vzz_1e21_V_per_m2": 2.32, "asymmetry": 0.12, "isotope": "87Sr", "quadrupole_coupling_size_MHz": 17.1, "highest_NQR_line_MHz": 2.85}, "Mg": {"Vzz_1e21_V_per_m2": -0.85, "asymmetry": 0.61, "isotope": "25Mg", "quadrupole_coupling_size_MHz": 4.09, "highest_NQR_line_MHz": 1.15}, "Al1": {"Vzz_1e21_V_per_m2": -1.3, "asymmetry": 0.65, "Vzz_axis": "along b", "isotope": "27Al", "quadrupole_coupling_size_MHz": 4.62, "highest_NQR_line_MHz": 1.29}, "Al2": {"Vzz_1e21_V_per_m2": 1.49, "asymmetry": 0.43, "Vzz_axis": "along b", "isotope": "27Al", "quadrupole_coupling_size_MHz": 5.28, "highest_NQR_line_MHz": 1.53}, "Sn": {"Vzz_1e21_V_per_m2": -13.8, "asymmetry": 0.2}}}, "ground_state": {"method": "r²SCAN", "program": "dft", "energy_above_hull_meV_per_atom": 84, "magnetic_order": "none"}, "notes_on_the_results": {"notes": ["By Löwdin's projections, Al1's p orbital along the axis of Vzz holds 1.09 electrons, and the two across it 0.79 each on average; Al2's p orbital along the axis of Vzz holds 0.72 electrons, and the two across it 0.79 each on average. These counts move charge from anions to cations, so they compare only between sites with like neighbours, and to about 0.03 electron. In our tests such counts followed large changes of a gradient, but not always those of about 10%.", "At Sr, Mg and Sn, a coarser mesh of k-points may change the gradient by up to a quarter, or by 0.04 × 10²¹ V/m² where it is small."]}, "run_times": {"this_property": ["r²SCAN single point with electric field gradients (5 atoms, 3,087 k-points): 21 s on 16 vCPUs (Intel Xeon).", "r²SCAN single point with electric field gradients (5 atoms, 1,600 k-points): 56 s on 4 vCPUs (Intel Xeon).", "r²SCAN single point (5 atoms, 864 k-points): 36 s on 4 vCPUs (Intel Xeon).", "Together these used 12 vCPU-minutes."]}}